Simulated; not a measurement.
{"material": "amorphous SiO₂/largely crystalline HfO₂ with an oxide layer of Ta", "family": "dipole layers between amorphous silica and largely crystalline hafnia", "design": {"dopant": "Ta", "codopant": null, "share": 50}, "added_cations_1e14_per_cm2": {"Ta": 7.26}, "method": "Learned potentials made this structure. NEP89 quenched the two films, and PET-MAD relaxed them, and then, with every mass set to 25 u, melted the middle of the stack at 5000 K, held it at 3200 K for 4.5 ps, cooled it to 1400 K in 9 ps and then to 100 K, and relaxed it. r²SCAN at 500 eV (PAW, Γ point, dipole correction) then relaxed it for up to 12 steps, towards 0.12 eV/Å. Atoms tagged 0 stayed where the potentials put them, and those tagged 2 moved as one body. The undoped stacks' and crystalline oxides' values were calculated beforehand in the DFT code, with the same PAW files. A threshold shift is the vacuum step of a blank, which is the same stack with a layer of HfO₂, less this stack's.", "check_against_measurements": "This method missed its check: for six elements, differences between mean shifts were 0.32 V off, where 0.25 was allowed and predicting no change gives 0.44. That supports a large change's direction, and not its size. The other quantities are unchecked.", "limits": "There is no silicon channel, gate metal or fixed charge, and the layer was put at the interface by hand. The potentials have no explicit long-range electrostatics. PET-MAD's energies favour large dipoles more than r²SCAN's do, so it probably exaggerates differences between layers. The slab's free faces can set its gap. The melt's height is fixed by an assumed volume for each oxide, which the added thickness mostly repeats.", "note": "This is one small glass. Its step scatters from glass to glass by 0.6 to 1.2 V, depending on the layer, so only the mean of many is a prediction. A state's shares are as the DFT code divides it among the atoms, and another division would give other shares.", "zero_of_the_shifts": "The blank only adds HfO₂ to HfO₂, which should shift nothing, yet its vacuum step lies 0.26 ± 0.05 V from that of the stack with no layer, for an unknown cause. So the zero of these shifts is unsure by about that much, and those from the blank were mostly more negative than the measured ones. This layer's mean shift is negative from the blank and positive from the stack with no layer, so the calculation doesn't show which way it moves a threshold.", "threshold_shift_of_all_cells_V": {"mean": -0.119, "standard_error": 0.067, "cells": 127, "mean_from_the_stack_with_no_layer": 0.142}, "r2SCAN": {"vacuum_step_hafnia_less_silica_eV": -0.754, "slab_gap_eV": 3.519, "highest_filled_state_shares": {"O": 0.94, "Si": 0.0, "Hf": 0.06, "Ta": 0.0}, "lowest_empty_state_shares": {"O": 0.33, "Si": 0.01, "Hf": 0.02, "Ta": 0.65}, "threshold_shift_V": -0.535, "largest_force_left_eV_per_angstrom": 0.074, "dopants": {"Ta": {"effective_coordination_number": 4.7, "oxygen_bond_angstrom": 1.907, "share_of_its_oxygens_on_Si": 0.21, "share_of_its_oxygens_on_Hf": 0.48}}, "Si_O_Si_bridges": 44, "oxygens_on_one_Si": 8, "O_O_bonds": 0}, "structure_from_the_learned_potentials": {"cell_angstrom": [10.5, 10.5, 30.0], "elements": "O O O Si O Si Si Si Si O O O Si O O Si O O Si O Si O O Si O Si O Si O Si O O O O O Si O O Si O Si O O O O O O Si O O O O O O O Si O Si Si Si Si O Si O O O O O Si O O O O Hf O Hf Hf O O O O O O O O O Hf Hf O O O Hf O Hf O O O O Hf O Hf O O O Hf O Hf Hf O O O O Hf Hf Hf O Hf Hf O Hf O O O Hf Hf Hf O O O Hf O Hf O O O O O O O O Hf O O O O O Ta O O Ta Ta O O O Ta O O O O O Ta Ta O O Ta O Ta O O O O O", "tags": "1010011110010111110000110000100011111101010100100001000111101011010101002212212212222111212111222221221121112122122111121111221212211121211112221111111111111111111111111111", "positions_angstrom": [[3.003, 5.32, 10.305], [8.64, 5.703, 7.669], [2.464, 9.892, 9.235], [5.654, 4.928, 6.859], [6.681, 10.021, 8.968], [6.188, 1.082, 9.275], [0.847, 3.417, 13.834], [3.383, 6.771, 10.928], [1.688, 4.867, 9.396], [6.353, 4.644, 8.305], [8.553, 8.902, 7.55], [10.065, 3.055, 14.842], [1.719, 0.686, 8.65], [8.197, 1.072, 12.076], [9.522, 6.208, 11.508], [9.108, 10.284, 11.701], [4.972, 1.055, 10.376], [0.174, 0.043, 11.981], [2.967, 1.622, 6.081], [2.766, 3.223, 5.77], [8.082, 9.222, 9.048], [2.188, 3.916, 8.139], [7.919, 7.726, 9.801], [1.31, 1.126, 11.595], [8.873, 7.211, 5.522], [7.969, 4.474, 8.516], [9.904, 9.843, 5.51], [2.728, 4.519, 6.723], [0.637, 4.233, 10.418], [0.227, 0.651, 6.051], [0.451, 7.987, 6.891], [4.494, 1.259, 5.587], [9.152, 3.409, 11.734], [9.05, 9.995, 10.092], [8.152, 4.929, 10.012], [2.893, 8.391, 9.424], [1.244, 1.499, 9.991], [5.98, 8.003, 13.764], [8.563, 2.838, 6.128], [2.764, 0.477, 11.794], [8.208, 5.837, 6.098], [7.292, 2.111, 9.946], [2.876, 1.287, 7.675], [4.91, 9.524, 11.992], [8.455, 3.114, 7.742], [5.592, 3.574, 5.994], [0.448, 4.764, 13.029], [9.53, 8.482, 6.337], [0.432, 0.506, 7.666], [6.58, 5.996, 6.051], [1.726, 0.815, 5.388], [2.049, 7.722, 10.68], [4.114, 5.325, 6.985], [0.811, 6.047, 8.677], [7.326, 1.817, 5.712], [8.077, 6.422, 10.752], [3.997, 6.936, 12.398], [4.359, 0.524, 11.78], [4.597, 8.319, 13.02], [1.43, 6.865, 7.425], [7.806, 2.53, 11.469], [1.761, 5.754, 6.274], [10.148, 4.698, 11.615], [1.149, 2.304, 12.69], [8.563, 4.352, 5.442], [2.133, 3.673, 14.734], [5.712, 1.647, 7.826], [4.318, 7.745, 9.949], [5.797, 2.002, 6.255], [8.872, 9.174, 15.608], [2.737, 7.598, 8.056], [9.898, 2.016, 5.747], [8.233, 3.042, 22.798], [9.707, 10.041, 24.183], [6.809, 5.977, 18.681], [9.709, 3.041, 24.183], [1.87, 8.291, 23.08], [4.53, 4.908, 20.384], [0.503, 4.789, 24.55], [2.983, 6.541, 22.795], [7.564, 5.756, 14.892], [5.704, 6.543, 22.601], [8.562, 1.292, 24.611], [3.31, 4.791, 24.609], [8.231, 6.544, 22.799], [5.273, 5.578, 16.387], [5.464, 2.974, 20.477], [5.379, 9.342, 17.42], [0.502, 8.292, 24.553], [6.776, 8.314, 20.938], [5.702, 10.041, 22.602], [5.555, 10.007, 20.532], [1.566, 2.845, 18.982], [0.467, 6.728, 20.41], [0.456, 3.04, 22.595], [5.751, 1.291, 24.558], [2.985, 3.041, 22.794], [8.562, 8.293, 24.612], [4.456, 3.04, 24.185], [2.874, 4.752, 17.264], [7.12, 1.292, 23.087], [3.309, 1.292, 24.608], [1.668, 8.417, 20.959], [6.661, 10.253, 18.682], [7.121, 4.792, 23.085], [4.921, 0.239, 16.0], [5.538, 6.805, 20.362], [0.267, 2.893, 20.495], [0.454, 10.04, 22.596], [4.09, 2.843, 18.98], [0.454, 6.542, 22.596], [8.563, 4.794, 24.61], [2.857, 4.521, 19.221], [7.118, 8.293, 23.088], [1.872, 4.79, 23.08], [1.584, 1.334, 21.014], [6.495, 5.008, 13.313], [2.885, 1.26, 19.468], [7.035, 4.646, 20.925], [4.454, 10.041, 24.186], [2.417, 6.48, 19.412], [3.421, 8.891, 14.027], [6.969, 2.93, 14.886], [8.142, 1.204, 19.119], [1.871, 1.292, 23.079], [9.707, 6.542, 24.182], [1.659, 10.155, 19.029], [5.751, 4.791, 24.555], [8.68, 7.21, 17.368], [4.454, 6.54, 24.185], [5.706, 3.04, 22.601], [0.13, 9.848, 20.435], [0.612, 7.845, 18.502], [9.645, 8.187, 20.691], [3.309, 8.291, 24.607], [4.22, 8.349, 20.796], [0.502, 1.292, 24.55], [6.898, 1.216, 20.876], [2.615, 6.34, 15.134], [9.57, 1.092, 20.586], [2.873, 8.428, 19.202], [2.982, 10.042, 22.795], [8.231, 10.042, 22.798], [5.75, 8.291, 24.56], [4.456, 2.854, 15.744], [9.262, 3.021, 19.124], [2.464, 8.109, 15.458], [3.324, 8.593, 16.996], [6.539, 8.165, 16.183], [7.542, 9.066, 14.347], [9.841, 8.608, 17.313], [6.662, 3.331, 12.254], [6.892, 6.263, 11.831], [4.731, 1.398, 13.124], [8.503, 3.107, 15.932], [4.993, 7.727, 18.588], [6.823, 2.935, 18.965], [8.524, 9.12, 12.699], [6.956, 0.263, 14.438], [4.151, 10.19, 18.902], [5.451, 1.577, 14.84], [7.992, 4.56, 19.269], [8.197, 4.553, 17.124], [4.339, 1.237, 20.901], [6.942, 6.303, 16.633], [4.698, 4.867, 13.912], [3.612, 4.607, 15.558], [9.399, 10.034, 18.5], [8.42, 1.661, 16.97], [9.539, 5.368, 19.939], [0.752, 8.626, 15.871], [1.46, 4.651, 20.887]]}, "structure_after_r2SCAN": {"cell_angstrom": [10.5, 10.5, 30.0], "elements": "O O O Si O Si Si Si Si O O O Si O O Si O O Si O Si O O Si O Si O Si O Si O O O O O Si O O Si O Si O O O O O O Si O O O O O O O Si O Si Si Si Si O Si O O O O O Si O O O O Hf O Hf Hf O O O O O O O O O Hf Hf O O O Hf O Hf O O O O Hf O Hf O O O Hf O Hf Hf O O O O Hf Hf Hf O Hf Hf O Hf O O O Hf Hf Hf O O O Hf O Hf O O O O O O O O Hf O O O O O Ta O O Ta Ta O O O Ta O O O O O Ta Ta O O Ta O Ta O O O O O", "tags": "1010011110010111110000110000100011111101010100100001000111101011010101002212212212222111212111222221221121112122122111121111221212211121211112221111111111111111111111111111", "positions_angstrom": [[3.124, 5.327, 10.189], [8.64, 5.703, 7.669], [2.429, 9.861, 9.204], [5.654, 4.928, 6.859], [6.681, 10.021, 8.968], [6.175, 1.065, 9.287], [0.989, 3.225, 13.829], [3.518, 6.747, 10.855], [1.742, 4.89, 9.389], [6.353, 4.644, 8.305], [8.553, 8.902, 7.55], [10.278, 2.668, 14.802], [1.719, 0.686, 8.65], [8.236, 0.962, 12.121], [9.543, 6.082, 11.592], [9.177, 10.2, 11.7], [4.973, 0.926, 10.388], [0.248, -0.03, 11.96], [2.967, 1.622, 6.081], [2.766, 3.223, 5.77], [8.082, 9.222, 9.048], [2.188, 3.916, 8.139], [8.034, 7.704, 9.782], [1.454, 0.982, 11.6], [8.873, 7.211, 5.522], [7.969, 4.474, 8.516], [9.904, 9.843, 5.51], [2.728, 4.519, 6.723], [0.784, 4.262, 10.485], [0.227, 0.651, 6.051], [0.451, 7.987, 6.891], [4.494, 1.259, 5.587], [9.306, 3.218, 11.574], [9.064, 10.002, 10.077], [8.268, 4.885, 9.99], [2.916, 8.388, 9.419], [1.348, 1.464, 10.029], [6.24, 7.574, 13.683], [8.563, 2.838, 6.128], [2.874, 0.233, 11.818], [8.208, 5.837, 6.098], [7.25, 2.081, 10.02], [2.876, 1.287, 7.675], [5.133, 9.33, 11.991], [8.455, 3.114, 7.742], [5.592, 3.574, 5.994], [0.437, 4.561, 13.097], [9.53, 8.482, 6.337], [0.432, 0.506, 7.666], [6.58, 5.996, 6.051], [1.726, 0.815, 5.388], [2.155, 7.682, 10.707], [4.114, 5.325, 6.985], [0.811, 6.047, 8.677], [7.326, 1.817, 5.712], [8.171, 6.381, 10.712], [4.178, 6.782, 12.31], [4.481, 0.309, 11.808], [4.876, 8.093, 12.993], [1.43, 6.865, 7.425], [7.885, 2.44, 11.516], [1.761, 5.754, 6.274], [10.208, 4.575, 11.645], [1.385, 2.184, 12.661], [8.563, 4.352, 5.442], [2.264, 3.535, 14.729], [5.712, 1.647, 7.826], [4.38, 7.787, 9.882], [5.797, 2.002, 6.255], [9.186, 8.806, 15.566], [2.737, 7.598, 8.056], [9.898, 2.016, 5.747], [8.713, 2.567, 22.796], [10.187, 9.566, 24.18], [7.265, 5.527, 18.713], [10.189, 2.566, 24.18], [2.35, 7.816, 23.077], [5.004, 4.465, 20.374], [0.983, 4.314, 24.548], [3.463, 6.066, 22.792], [7.778, 5.482, 14.869], [6.184, 6.068, 22.598], [9.042, 0.817, 24.609], [3.791, 4.316, 24.606], [8.711, 6.069, 22.796], [5.567, 5.176, 16.435], [5.926, 2.518, 20.481], [5.793, 8.973, 17.428], [0.982, 7.817, 24.551], [7.252, 7.858, 20.935], [6.183, 9.566, 22.599], [6.028, 9.543, 20.54], [2.021, 2.388, 18.99], [0.91, 6.258, 20.404], [0.936, 2.565, 22.592], [6.231, 0.816, 24.555], [3.465, 2.566, 22.792], [9.042, 7.818, 24.609], [4.937, 2.565, 24.182], [3.19, 4.363, 17.298], [7.6, 0.817, 23.084], [3.79, 0.817, 24.606], [2.122, 7.946, 20.947], [7.105, 9.823, 18.681], [7.602, 4.317, 23.082], [5.176, -0.027, 16.172], [6.029, 6.348, 20.354], [0.716, 2.465, 20.479], [0.934, 9.565, 22.593], [4.547, 2.392, 18.99], [0.934, 6.067, 22.594], [9.043, 4.319, 24.608], [3.312, 4.068, 19.241], [7.598, 7.818, 23.086], [2.352, 4.314, 23.077], [2.044, 0.882, 21.015], [6.586, 5.118, 13.277], [3.342, 0.802, 19.483], [7.522, 4.158, 20.915], [4.934, 9.566, 24.183], [2.85, 6.031, 19.403], [3.804, 8.659, 14.097], [7.199, 2.39, 15.053], [8.607, 0.74, 19.129], [2.351, 0.816, 23.076], [10.187, 6.067, 24.18], [2.1, 9.684, 19.045], [6.232, 4.315, 24.553], [9.013, 6.813, 17.279], [4.935, 6.065, 24.183], [6.186, 2.565, 22.598], [0.593, 9.396, 20.462], [0.976, 7.333, 18.434], [10.112, 7.722, 20.689], [3.789, 7.816, 24.604], [4.697, 7.86, 20.772], [0.982, 0.817, 24.548], [7.367, 0.755, 20.878], [2.848, 6.11, 15.238], [10.043, 0.653, 20.581], [3.324, 7.962, 19.212], [3.462, 9.566, 22.793], [8.711, 9.567, 22.796], [6.23, 7.816, 24.558], [4.584, 2.546, 15.626], [9.723, 2.549, 19.071], [2.813, 7.882, 15.511], [3.744, 8.201, 17.048], [6.839, 7.782, 16.115], [7.83, 8.672, 14.354], [10.224, 8.18, 17.299], [6.908, 3.345, 12.418], [6.889, 6.214, 11.645], [4.943, 1.133, 13.139], [8.79, 2.621, 15.971], [5.532, 7.296, 18.545], [7.276, 2.476, 18.962], [8.688, 8.95, 12.633], [7.073, -0.22, 14.474], [4.599, 9.72, 18.956], [5.643, 1.228, 14.894], [8.452, 4.082, 19.243], [8.507, 4.121, 17.09], [4.803, 0.783, 20.907], [7.218, 5.932, 16.68], [4.842, 4.742, 13.944], [3.808, 4.331, 15.55], [9.826, 9.562, 18.527], [8.837, 1.165, 16.999], [10.036, 4.818, 19.971], [1.115, 8.457, 15.905], [1.959, 4.181, 20.898]]}, "run_times": ["melt and quench of 2 cells with the learned potential PET-MAD, 64 runs (172 atoms): 2,169 to 5,211 s each on 4 vCPUs (AMD EPYC, Intel Xeon).", "r²SCAN relaxation, 128 runs (172 atoms): 123 to 933 s each on 16 vCPUs (AMD EPYC, Intel Xeon).", "HSE06 single point, 4 runs (172 atoms): 501 to 856 s each on 16 vCPUs (AMD EPYC, Intel Xeon)."]}